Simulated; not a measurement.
{"formula": "AgMgPt2O6", "space_group": "Cmmm", "property": "lattice thermal conductivity", "of": {"temperature_K": 600}, "method": {"name": "the phonons' Boltzmann equation with three-phonon, four-phonon and isotope scattering but none by spins, and wave-like tunnelling between branches, on forces from r²SCAN", "program": "The DFT code, phono3py 4.13 and FourPhonon 1.3, with our own scripts for the force constants", "known_error": "In our test of r²SCAN near 300 K on 7 crystals with such strongly damped phonons, it was typically a factor of 1.4 from the measured value, and mostly too low. None of those was a metal or a magnet, or held hydrogen."}, "notes": ["The crystal is taken as perfectly ordered, and any mixing of its elements on one kind of site, as in a solid solution, would usually lower the conductivity, and greatly if their masses differ widely.", "The conductivity is a mean over directions, for the perfect lattice as it is at 0 K, whether or not that survives to this temperature.", "The force constants were fitted to the forces in 64 randomly displaced supercells, with Born charges found by perturbation theory with PBEsol+U, on the crystal as relaxed in that, with a U of 5 eV on Ag.", "The forces are those of the antiferromagnetic state that was calculated, at 0 K. Heat that the spins carry is left out, and so is their scattering of phonons. That scattering would lower the lattice's part, above all where the spins are disordered. In our test at 300 K, MnF₂, MnO and MnTe, and NiO and Fe₂O₃ with a U, came out at 0.7 to 1.4 times their measured conductivities, but Cr₂O₃ at 3.4 times.", "The strongest bonds set the cubic forces' share, which says little of a loosely held atom.", "The carriers' medians are weighted by the heat that each mode carries, and that of the free path needn't be the product of the other two. These medians follow whichever modes still carry the heat, so more scattering can raise them.", "The carriers' speed along a direction is only its part that way, and the figures that name no direction are of the mean.", "Branches are counted from the lowest at each wavevector.", "The phonons' mesh has 910 wavevectors, and a listed mode's share of the heat is that of all its equivalent wavevectors together. The modes nearest Γ also stand for the longer waves that the mesh misses, so their shares, and those of the lowest frequencies, depend on the mesh. The four-phonon rates are sampled at random, so the lifetime and share of a mode that is scattered mostly that way can be far off.", "Tunnelling between branches is in the conductivity, and is left out of the shares of the heat and of the medians.", "An element's sites are numbered in the order in which the structure lists them.", "The heat capacity and the diffusivity too are the vibrations' alone.", "Wavevectors q are in the reciprocal axes of the conventional cell. After ≡ comes the shortest equivalent one.", "The values leave out spin–orbit coupling.", "The remaining notes are on the crystal's structure and ground state.", "r²SCAN can choose the wrong magnetic order, or give one to a crystal that really has none."], "caution": "Some of these results are doubtful; see the notes after them.", "values": {"conductivity_W_per_m_K": 7.9, "conductivity_by_axis_W_per_m_K": {"a": 6.8, "b": 4.6, "c": 12}, "isotopically_pure_conductivity_W_per_m_K": 8.0, "conductivity_in_100_nm_grains_W_per_m_K": 5.7, "conductivity_by_axis_within_one_100_nm_grain_W_per_m_K": {"a": 4.6, "b": 3.6, "c": 9.0}, "frequency_below_which_heat_is_carried_in_100_nm_grains_cm-1": {"50%": 103, "90%": 334}, "percent_of_heat_by_the_lowest_three_branches_in_100_nm_grains": 56, "lattice_thermal_diffusivity_mm2_per_s": 2.4, "isochoric_heat_capacity_MJ_per_m3_K": 3.31, "heat_carriers": {"median_free_path_nm": 22, "median_speed_km_per_s": 2.9, "median_lifetime_ps": 7.2, "percent_of_heat_capacity_that_carries_half_the_heat": 1.6}, "heat_carriers_along_the_best_direction": {"median_speed_km_per_s": 2.7, "median_lifetime_ps": 5.8, "percent_of_heat_capacity_that_carries_half_the_heat": 1.4}, "heat_carriers_along_the_worst_direction": {"median_speed_km_per_s": 2.1, "median_lifetime_ps": 5.9, "percent_of_heat_capacity_that_carries_half_the_heat": 0.72}, "frequency_below_which_heat_is_carried_cm-1": {"50%": 81, "90%": 234}, "percent_of_heat_by_frequency_cm-1": {"0 to 50": 27, "50 to 100": 34, "100 to 150": 22, "150 to 200": 5, "200 to 250": 3, "250 to 300": 1, "300 to 350": 1, "350 to 400": 1, "400 to 450": 1, "450 to 500": 1, "over 500": 4}, "percent_of_heat_by_branch": {"1": 14, "2": 28, "3": 24, "4": 5, "5": 5, "6": 4, "7 to 30": 19}, "modes_that_carry_the_most_heat": [{"branch": 3, "at": "q = (0, 0, 1/13)", "equivalent_wavevectors": 2, "frequency_cm-1": 49, "speed_km_per_s": 5.7, "lifetime_ps": 56, "percent_of_heat": 4.3}, {"branch": 3, "at": "q = (1/7, 0, 1/13)", "equivalent_wavevectors": 4, "frequency_cm-1": 58, "speed_km_per_s": 5.3, "lifetime_ps": 32, "percent_of_heat": 3.2}, {"branch": 2, "at": "q = (0, 0, 1/13)", "equivalent_wavevectors": 2, "frequency_cm-1": 22, "speed_km_per_s": 2.7, "lifetime_ps": 180, "percent_of_heat": 2.9}, {"branch": 1, "at": "q = (1/7, 0, 0)", "equivalent_wavevectors": 2, "frequency_cm-1": 18, "speed_km_per_s": 2.7, "lifetime_ps": 210, "percent_of_heat": 2.7}, {"branch": 2, "at": "q = (1/7, 1/5, 0)", "equivalent_wavevectors": 4, "frequency_cm-1": 29, "speed_km_per_s": 3.1, "lifetime_ps": 66, "percent_of_heat": 2.0}, {"branch": 3, "at": "q = (1/7, 0, 0)", "equivalent_wavevectors": 2, "frequency_cm-1": 39, "speed_km_per_s": 5.8, "lifetime_ps": 24, "percent_of_heat": 1.4}, {"branch": 3, "at": "q = (1/7, 1/5, 1/13)", "equivalent_wavevectors": 8, "frequency_cm-1": 64, "speed_km_per_s": 4.9, "lifetime_ps": 9.4, "percent_of_heat": 1.4}, {"branch": 3, "at": "q = (0, 1/5, 1/13)", "equivalent_wavevectors": 4, "frequency_cm-1": 53, "speed_km_per_s": 5.1, "lifetime_ps": 14, "percent_of_heat": 1.3}], "heat_capacity_weighted_anharmonic_linewidth_percent_of_frequency": 4.0, "cubic_forces_at_classical_thermal_displacements_percent_of_harmonic": 18, "four_phonon_percent_of_heat_carrying_phonons_scattering": 18, "tunnelling_percent_of_conductivity": 5}, "structure": {"cell": {"a": 7.218, "b": 10.057, "c": 3.171}, "sites": [["Ag", "2a", 0, 0, 0], ["Mg", "2b", 0.5, 0, 0], ["Pt", "4f", 0.25, 0.25, 0.5], ["O", "4j", 0, 0.3477, 0.5], ["O", "8p", 0.2221, 0.1292, 0]], "relaxed_in": "r²SCAN", "starting_structure": "a calculated one, made by putting other elements into a structure from the Materials Project or the Crystallography Open Database and relaxing it with the learned potential PET-OMat"}, "ground_state": {"method": "r²SCAN", "program": "dft", "energy_above_hull_meV_per_atom": 40, "magnetic_order": "antiferromagnetic"}, "notes_on_the_results": {"notes": ["The conductivity would be 27% higher without four-phonon scattering, and 1% lower in the relaxation-time approximation.", "Our own correction for the longest sound waves, which phono3py's mesh samples poorly, gives 11% of the conductivity.", "The grains' walls are taken to scatter every phonon. The conductivity in grains includes 0.40 W/(m K) of tunnelling, which was calculated again with the walls' scattering added to the modes' widths. The values by axis within one grain include tunnelling.", "Tunnelling isn't calculated again for the mean values without four-phonon scattering and with one isotope of each element, but is held at 0.40 W/(m K).", "By the fitted force constants, the lowest optical mode at Γ is 103 cm⁻¹, moving the atoms mostly along c, with 82% of its kinetic energy on Ag and 14% on Pt; and the lowest mode of the waves that double the cell, at the zone-boundary point q = (1, 0, 0) ≡ (0, 1, 0), is 23 cm⁻¹, moving the atoms mostly along c, with 81% of its kinetic energy on Pt and 19% on O (14% on O2). Under 40 cm⁻¹ the fit can be off by tens of cm⁻¹, and can hide a weak instability. A mode can be low because its atoms are heavy, so these shares needn't show which atom is held most loosely.", "At 600 K its phonons are strongly damped. Heat then also shifts their frequencies, which is left out, and can change the value by a third or more.", "A separate calculation of its harmonic spectrum, by frozen waves, found no imaginary mode at its own wavevectors.", "The remaining notes are on the crystal's structure and ground state.", "Without a U, the gap in r²SCAN of a compound with moments on an open d shell can be several times too narrow."]}, "run_times": {"this_property": ["Drawing of randomly displaced supercells: 3 s on 4 vCPUs (AMD EPYC).", "r²SCAN single point, 68 runs (spin-polarised): from 41 s (60 atoms, 24 k-points) to 3.6 min (100 atoms, 36 k-points) on 16 vCPUs, summing to 1.8 h.", "PBEsol+U single point, 4 runs (20 atoms, spin-polarised): from 8 s (3×3×3 k-mesh, light settings) to 15 s (48 k-points) on 4 vCPUs (AMD EPYC), summing to 44 s.", "PBEsol+U single point, 2 runs (20 atoms, spin-polarised): 12 s (192 k-points) and 16 s (6×6×6 k-mesh) on 16 vCPUs (AMD EPYC).", "PBEsol+U search for the lowest filling of the orbitals, 2 runs (20 atoms, 16 k-points, spin-polarised, light settings): 9 to 10 s each on 4 vCPUs (AMD EPYC).", "PBEsol+U relaxation (20 atoms, 75 k-points, spin-polarised, 5 steps): 12 s on 16 vCPUs (AMD EPYC).", "PBEsol+U single point with band energies, 2 runs (20 atoms, 192 k-points, spin-polarised): 11 s (bands at 8 k-points) and 19 s (bands at 102 k-points) on 16 vCPUs (AMD EPYC).", "PBEsol+U DFPT permittivity and Born charges with their ground state (20 atoms, 192 k-points, 8×8×8 k-mesh for the field's response in a reduced basis, spin-polarised): 7.0 min on 32 vCPUs (AMD EPYC).", "phono3py and FourPhonon, phonon Boltzmann transport with three-phonon scattering and randomly sampled four-phonon processes, after a fit of force constants to given forces (10 atoms, 910 three-phonon q-points): 3.7 min on 16 vCPUs (AMD EPYC).", "Together these used 34 vCPU-hours."]}}